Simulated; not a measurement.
{"formula": "Fr2NaScBr6", "space_group": "Fm-3m", "property": "spin–orbit splittings at the band edges", "method": {"name": "r²SCAN with spin–orbit coupling", "program": "dft", "known_error": "In our tests on 11 semiconductors with no atom heavier than tellurium, r²SCAN's split-off energies were typically 5% under the measured ones (in Carrier and Wei, arXiv:cond-mat/0403409), while its gaps are usually too narrow, and its spin splittings have had only one test against measurement (Sakano et al., arXiv:1205.3005)."}, "notes": ["The bands, and so the gap, were made self-consistent with spin–orbit coupling, with no atom moved.", "The crystal has an inversion, which with time reversal keeps every level twofold, so no band's spins are split.", "The remaining notes are on the crystal's structure and ground state.", "Nearly all the compounds of Fr from which the hull is built are copies of like elements' compounds, so a missing competing phase is likelier than usual.", "The gap of a halide in r²SCAN+rVV10 is typically 25 to 35% too narrow, by our tests."], "structure": {"cell": {"a": 11.039}, "sites": [["Fr", "8c", 0.25, 0.25, 0.25], ["Na", "4a", 0, 0, 0], ["Sc", "4b", 0.5, 0.5, 0.5], ["Br", "24e", 0.2605, 0, 0]], "relaxed_in": "r²SCAN+rVV10", "starting_structure": "a guess, made by putting other elements into another crystal's structure, with its cell estimated from like compounds, by learned potentials and a fit to DFT's volumes"}, "values": {"r²SCAN_gap_without_the_coupling_eV": 3.56, "r²SCAN_gap_with_the_coupling_eV": 3.47, "valence_top_at": "Γ", "conduction_bottom_at": "X", "valence_spin_splitting_meV": 0, "valence_spin_splitting_coefficient_α_eV_Å": 0, "conduction_spin_splitting_meV": 0, "conduction_spin_splitting_coefficient_α_eV_Å": 0}, "ground_state": {"method": "r²SCAN+rVV10", "program": "dft", "energy_above_hull_meV_per_atom": 0, "magnetic_order": "none"}, "notes_on_the_results": {"notes": ["Without the coupling, the valence edge at Γ is a threefold level. With it, the second pair of levels there lies under 1 meV lower than the first, and the third 94 meV lower. The closest fit to one threefold level has a split-off energy of 94 meV. That doesn't count as a value, since without the coupling another level lies only 218 meV beyond it, and may be among those pairs.", "Without the coupling, the conduction edge isn't a threefold level that lies clear of the other bands, so it gets no split-off energy."]}, "run_times": {"this_property": ["r²SCAN single point, 2 runs (10 atoms): 11 s (5×5×5 k-mesh) and 12 s (3×3×3 k-mesh) on 4 vCPUs (Intel Xeon).", "r²SCAN single point with band energies, 2 runs (10 atoms, 3×3×3 k-mesh): 9 s (bands at 6 k-points) and 29 s (bands at 21 k-points) on 4 vCPUs (Intel Xeon).", "r²SCAN+SOC single point with band energies (10 atoms, 3×3×3 k-mesh, with a search for the band edges over many further k-points): 54 s on 16 vCPUs (Intel Xeon).", "Together these used 18 vCPU-minutes."]}}